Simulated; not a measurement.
{"formula": "CsAg2Hg2F7", "space_group": "I4/mmm", "property": "plasma frequency and Fermi velocity", "method": {"name": "r²SCAN", "program": "The DFT code and BoltzTraP2 26.3.1", "known_error": "In our tests on 28 metals, its plasma frequencies missed the measured ones by 13% in the median and were mostly too high, most of all in the magnets Fe and FeSn, at 1.7 and 2.6 times the measured."}, "notes": ["BoltzTraP2 interpolated the bands from 244 irreducible k-points. The sums over the Fermi surface are at 300 K, without spin–orbit coupling. The plasma frequency is Drude's, unscreened. All electrons are taken to have one mean free path λ, which isn't calculated. Correlations that make electrons heavier are left out.", "The remaining notes are on the crystal's structure and ground state.", "r²SCAN puts Cu's and Ag's filled d levels too high, so such a compound's gap is typically 1 to 2 eV too narrow, and can close."], "caution": "Some of these results are doubtful; see the notes after them.", "structure": {"cell": {"a": 4.702, "c": 19.378}, "sites": [["Cs", "2a", 0, 0, 0], ["Ag", "4d", 0, 0.5, 0.25], ["Hg", "4e", 0, 0, 0.3848], ["F", "2b", 0, 0, 0.5], ["F", "4e", 0, 0, 0.2671], ["F", "8g", 0, 0.5, 0.1171]], "relaxed_in": "r²SCAN", "starting_structure": "a calculated one from the Alexandria database"}, "values": {"plasma_frequency_eV": 0.26, "rms_fermi_velocity_1e5_m_per_s": 1.61, "resistivity_times_mean_free_path_1e-16_ohm_m2": null, "lowest_plasma_frequency_eV": 0.24, "highest_plasma_frequency_eV": 0.27, "resistivity_times_mean_free_path_along_best_axis_1e-16_ohm_m2": null, "resistivity_times_mean_free_path_along_worst_axis_1e-16_ohm_m2": null}, "ground_state": {"method": "r²SCAN", "program": "dft", "energy_above_hull_meV_per_atom": 50, "magnetic_order": "none"}, "notes_on_the_results": {"notes": ["The plasma frequency is 0.27 eV in the ab plane and 0.24 along c, with a root mean square of 0.26. On their own k-mesh, these sums have 0.018 states per eV and atom at the Fermi level.", "The resistivity times λ is 1200 × 10⁻¹⁶ Ω m² in the ab plane and 2100 along c, with a harmonic mean of 1400. A product of over 999 isn't given as a value, since it is only rough, and the k-mesh's noise can make it far too low.", "In this method it has few carriers, whose number rests on a slight overlap of the bands, so these figures are only rough.", "The remaining notes are on the crystal's structure and ground state.", "Spin–orbit coupling takes the ground state's density of states at the Fermi level from 0.03 to 0.08 per eV per atom."]}, "run_times": {"this_property": ["r²SCAN single point with band energies (12 atoms, 243 k-points, bands at 46 k-points): 22 s on 4 vCPUs (Intel Xeon).", "r²SCAN single point with band energies, 4 runs (12 atoms, 243 k-points): from 9 s (bands at 108 k-points) to 17 s (bands at 320 k-points) on 16 vCPUs (Intel Xeon), summing to 51 s.", "BoltzTraP2, band interpolation and Boltzmann transport, 3 runs (12 atoms, 3 bands): from 2 s (244 irreducible k-points) to 3 s (108 irreducible k-points) on 4 vCPUs (AMD EPYC), summing to 8 s.", "Together these used 16 vCPU-minutes."]}}